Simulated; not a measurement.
{"layers_of": "BH", "formula": "BH", "series": "Only the coverage changes.", "face": "Ru(10-15)", "about": "Part of a network of reactions for the thermal atomic layer deposition of Ru on itself. The slab was cut from the crystal at rev-vdW-DF2's lattice (a = 2.711, c = 4.276 Å), and is 7.2 Å thick, with its lowest 50% of atoms held. It has narrow (0001) terraces, between steps of both close-packed sorts. In rev-vdW-DF2's tests of this slab with Cl, CO and an adatom, a finer k-mesh than the energies' moved an energy of adsorption by up to 0.01 eV (0.6%), a wider cell (where the site was the same) by 0.01 eV (0.6%), and more held layers by 0.13 eV (7.0%), where the percentages are of those energies' mean size.", "method": "Plane-wave PAW DFT in our DFT code. rev-vdW-DF2 made the structures and vibrations, from starts that learned potentials proposed, and r²SCAN+rVV10, optB88-vdW and RPBE are single points on those structures. optB88-vdW is close kin to rev-vdW-DF2, so their agreement shows little. RPBE has no dispersion, so it binds large fragments too weakly, to the slab and to each other. A star marks what is adsorbed. Energies are electronic, with no zero-point energy unless they say so. PET-MAD ran with D3 dispersion. The slab is Ru80, with its lowest 40 atoms held, in a cell of 1.35 nm² by 25 Å, with a dipole correction. Its k-mesh is 2×2 shifted for structures and 3×3 for energies, which are extrapolated from a Gaussian smearing of 0.2 eV. Each energy had a search for lower electronic states. rev-vdW-DF2's also tested for a magnet, and the other methods have spin only where it found one. Each layer is the lowest that was found with every copy whole and touching the slab, and with no atom of the slab over about 1.8 Å from its site. It has to repeat with the cell, so an order that doesn't fit is missed. Copies may not come within bonding distance, of about 1.25 single bonds, except by metal, Si or B atoms, or as bare P. Nothing here tests a layer against breaking up, or against a compound of the film.", "known_errors": ["Against 9 binding energies of H, O and small molecules on Ru, Rh and Ir, derived from measurements, the mean absolute error was 0.33 eV (29% of the mean size) in rev-vdW-DF2, 0.49 (43%) in r²SCAN+rVV10, 0.33 (29%) in optB88-vdW and 0.29 (25%) in RPBE. In rev-vdW-DF2, all of them were too strong. RPBE's error is mostly that of NH₃ and two alkanes, which it binds too weakly or not at all. In rev-vdW-DF2, 7 differences between them of over 0.2 eV (0.61 on average) were 25% off, and 100% had the right sign. So rev-vdW-DF2 missed our pass mark (0.2 eV and 25%, with differences under 50% off and 85% right in sign). Trends between faces are barely tested. No measured case had a halogen, a precursor or a large ligand, or was on Mo or a compound.", "Against the 7 densest layers seen in vacuum on Ru and Rh, the mean absolute error was 0.10 of a layer (17% of the mean size) in rev-vdW-DF2, 0.14 (23%) in r²SCAN+rVV10, 0.10 (17%) in optB88-vdW and 0.08 (14%) in RPBE. Ours end where one more molecule binds by under 30 kT, partly at assumed temperatures, and Cl's and Br's were 56% and 31% too dense in rev-vdW-DF2, though slow sticking may limit the measured ones. Against 2 measured falls of binding with coverage on Ru, the mean absolute error was 0.18 eV (41% of the mean size) in rev-vdW-DF2, 0.15 (34%) in r²SCAN+rVV10, 0.18 (40%) in optB88-vdW and 0.07 (16%) in RPBE. So rev-vdW-DF2 met our pass mark (20% in the layers, and 0.2 eV and 50% in the falls). No measured case was of a large ligand, or on Mo or a compound.", "For 42 random fragments and faces, a search twice as long from another seed differed by 0.010 eV a copy on average over 216 counts (4% of their mean change with coverage), and 0.24 at worst, where no atom of the slab had moved by over 0.8 Å. Where one had, it was 0.037 eV a copy on average over 69 counts (11% of their mean change with coverage), and 0.23 at worst.", "In 54 random cases with no spin in the narrower cells, VASP's r²SCAN+rVV10 gave the changes in a copy's mean energy with coverage within 0.011 eV of this program's on average (2.4% of their mean size), and 0.05 eV at worst."], "search": "At each count the learned potential PET-MAD began 64 to 112 relaxations, of ordered and random arrangements and of changes to the lowest. Another learned potential also ranked the lowest, with short anneals. DFT relaxed up to 4 of each count, and a lower one may exist.", "reaction": "BH3(g) → BH* + H2(g)", "how_to_read": "A further copy's energy is the mean for those added since the row before. Structures have z from the clean slab's highest atom. Distances between copies leave out H. Only the last listed copy vibrates, with everything else still, and it needn't be a typical one.", "clean_face_in_rev-vdW-DF2": {"sides_Å": [[12.57, 0.0], [-1.17, 10.78]], "repeats_of_its_smallest_cell": 4, "work_function_eV": 4.87, "highest_atoms_Å": "Ru 11.09 9.38 -2.29; Ru 11.38 6.69 -2.30; Ru 11.67 3.99 -2.30; Ru 11.97 1.30 -2.30; Ru 3.05 8.51 -1.58; Ru 3.34 5.82 -1.58; Ru 3.63 3.12 -1.58; Ru 3.93 0.43 -1.58; Ru 9.04 7.80 -1.49; Ru 9.34 5.10 -1.49; Ru 9.63 2.41 -1.49; Ru 8.75 10.49 -1.49; Ru 0.99 6.92 -0.91; Ru 1.29 4.23 -0.91; Ru 1.58 1.53 -0.91; Ru 0.70 9.62 -0.91; Ru 6.67 8.90 -0.76; Ru 6.97 6.21 -0.76; Ru 7.26 3.52 -0.76; Ru 7.55 0.82 -0.76; Ru 11.30 8.04 -0.15; Ru 11.60 5.35 -0.15; Ru 11.89 2.65 -0.15; Ru 11.01 10.74 -0.15; Ru 4.74 7.33 0.00; Ru 5.03 4.64 0.00; Ru 5.32 1.94 0.00; Ru 4.44 10.03 0.00"}, "layers": [{"copies": 1, "per_nm²": 0.7, "each_further_copy_eV": {"rev-vdW-DF2": -2.27, "r²SCAN+rVV10": -2.47, "optB88-vdW": -2.02, "RPBE": -1.88, "range": "0.59 eV, 27% of their mean size (0.45 eV without RPBE)", "signs": "agree"}, "in_rev-vdW-DF2": {"copies_by_their_bonds": {"B to 4 Ru; H to 1 Ru": 1}, "bonds_to_the_slab_Å": {"B–Ru": "2.13 to 2.19", "H–Ru": "1.87"}, "mean_bader_charge_e": -0.19, "work_function_eV": 4.91, "largest_move_of_a_slab_atom_Å": 0.08, "the_last_copy's_wavenumbers_cm-1": "269 353 441 473 844 1754", "structure_Å": "B 10.12 3.80 0.01; H 10.60 3.25 1.12"}}, {"copies": 4, "per_nm²": 3.0, "each_further_copy_eV": {"rev-vdW-DF2": -2.19, "r²SCAN+rVV10": -2.29, "optB88-vdW": -2.01, "RPBE": -1.82, "range": "0.47 eV, 23% of their mean size (0.28 eV without RPBE)", "signs": "agree"}, "mean_of_all_copies_eV": {"rev-vdW-DF2": -2.21, "r²SCAN+rVV10": -2.33, "optB88-vdW": -2.01, "RPBE": -1.84}, "in_rev-vdW-DF2": {"copies_by_their_bonds": {"B to 4 Ru": 4}, "bonds_to_the_slab_Å": {"B–Ru": "2.19 to 2.34"}, "to_the_nearest_other_copy_Å": "2.71", "mean_bader_charge_e": -0.1, "work_function_eV": 5.02, "largest_move_of_a_slab_atom_Å": 0.11, "the_last_copy's_wavenumbers_cm-1": "234 353 445 476 697 2428", "structure_Å": "B 9.49 6.48 0.19; H 9.01 6.43 1.31; B 9.19 9.18 0.19; H 8.72 9.12 1.31; B 10.07 1.09 0.19; H 9.59 1.04 1.31; B 9.78 3.79 0.19; H 9.30 3.74 1.31"}}, {"copies": 8, "per_nm²": 5.9, "each_further_copy_eV": {"rev-vdW-DF2": -2.07, "r²SCAN+rVV10": -2.17, "optB88-vdW": -1.88, "RPBE": -1.69, "range": "0.48 eV, 25% of their mean size (0.29 eV without RPBE)", "signs": "agree"}, "mean_of_all_copies_eV": {"rev-vdW-DF2": -2.14, "r²SCAN+rVV10": -2.25, "optB88-vdW": -1.95, "RPBE": -1.76}, "in_rev-vdW-DF2": {"copies_by_their_bonds": {"B to 3 Ru": 4, "B to 5 Ru": 4}, "bonds_to_the_slab_Å": {"B–Ru": "2.19 to 2.66"}, "to_the_nearest_other_copy_Å": "1.81 to 2.71", "contacts_of_bonding_length_between_copies": {"B–B": 2}, "mean_bader_charge_e": -0.12, "work_function_eV": 5.19, "largest_move_of_a_slab_atom_Å": 0.12, "the_last_copy_is_bonded": "B to 5 Ru", "the_last_copy's_wavenumbers_cm-1": "248 347 439 468 702 2420", "structure_Å": "B 2.43 8.90 0.44; H 2.34 8.23 1.45; B 2.82 5.31 0.44; H 2.58 5.95 1.44; B 3.02 3.51 0.44; H 2.92 2.84 1.45; B 2.24 10.70 0.44; H 2.00 11.34 1.44; B 9.19 9.18 0.20; H 8.67 9.12 1.30; B 9.47 6.48 0.20; H 8.94 6.43 1.30; B 9.77 3.79 0.20; H 9.25 3.73 1.30; B 10.06 1.09 0.20; H 9.53 1.04 1.30"}}, {"copies": 12, "per_nm²": 8.9, "each_further_copy_eV": {"rev-vdW-DF2": -1.73, "r²SCAN+rVV10": -1.83, "optB88-vdW": -1.52, "RPBE": -1.35, "range": "0.48 eV, 30% of their mean size (0.31 eV without RPBE)", "signs": "agree"}, "mean_of_all_copies_eV": {"rev-vdW-DF2": -2.0, "r²SCAN+rVV10": -2.11, "optB88-vdW": -1.81, "RPBE": -1.63}, "in_rev-vdW-DF2": {"copies_by_their_bonds": {"B to 3 Ru": 3, "B to 5 Ru": 3, "B to 4 Ru; H to 1 Ru": 2, "B to 2 Ru": 2, "B to 5 Ru; H to 1 Ru": 1, "B to 3 Ru; H to 1 Ru": 1}, "bonds_to_the_slab_Å": {"B–Ru": "2.09 to 2.58", "H–Ru": "1.77 to 2.00"}, "to_the_nearest_other_copy_Å": "1.74 to 2.71", "contacts_of_bonding_length_between_copies": {"B–B": 7, "B–H": 1}, "mean_bader_charge_e": -0.08, "work_function_eV": 5.3, "largest_move_of_a_slab_atom_Å": 0.24, "the_last_copy_is_bonded": "B to 2 Ru", "the_last_copy's_wavenumbers_cm-1": "339 503 541 661 868 2526", "structure_Å": "B 3.01 4.64 0.37; H 1.93 3.96 0.83; B 3.25 0.30 0.26; H 2.60 1.21 0.89; B 2.43 9.38 0.53; H 2.27 8.66 1.58; B 9.71 3.77 0.13; H 8.79 3.67 0.99; B 10.03 1.09 0.17; H 9.28 1.01 1.15; B 9.42 6.47 0.13; H 8.49 6.37 0.98; B 9.11 9.18 0.09; H 8.07 9.07 0.88; B 5.66 6.03 1.53; H 6.29 6.03 2.54; B 5.63 8.89 1.39; H 6.17 8.98 2.45; B 2.71 6.42 0.41; H 1.53 6.79 0.89; B 3.82 5.69 1.53; H 3.65 5.63 2.72; B 3.68 8.72 1.65; H 3.70 8.69 2.85"}}, {"copies": 16, "per_nm²": 11.8, "each_further_copy_eV": {"rev-vdW-DF2": -1.9, "r²SCAN+rVV10": -2.0, "optB88-vdW": -1.74, "RPBE": -1.5, "range": "0.50 eV, 28% of their mean size (0.26 eV without RPBE)", "signs": "agree"}, "mean_of_all_copies_eV": {"rev-vdW-DF2": -1.98, "r²SCAN+rVV10": -2.08, "optB88-vdW": -1.79, "RPBE": -1.59}, "in_rev-vdW-DF2": {"copies_by_their_bonds": {"B to 3 Ru": 6, "B to 4 Ru; H to 1 Ru": 3, "B to 2 Ru": 2, "B to 5 Ru": 2, "B to 5 Ru; H to 1 Ru": 2, "B to 3 Ru; H to 1 Ru": 1}, "bonds_to_the_slab_Å": {"B–Ru": "2.02 to 2.64", "H–Ru": "1.73 to 1.92"}, "to_the_nearest_other_copy_Å": "1.71 to 2.75", "contacts_of_bonding_length_between_copies": {"B–B": 6}, "mean_bader_charge_e": -0.04, "work_function_eV": 5.47, "largest_move_of_a_slab_atom_Å": 0.5, "the_last_copy_is_bonded": "B to 4 Ru; H to 1 Ru", "the_last_copy's_wavenumbers_cm-1": "475 507 531 676 1186 1651", "structure_Å": "B 3.60 8.54 1.44; H 3.79 8.42 2.62; B 3.31 1.73 0.17; H 3.90 1.76 1.32; B -0.20 6.79 1.14; H 0.05 7.03 2.29; B 0.62 1.43 1.07; H 0.92 1.29 2.23; B 6.61 0.76 1.49; H 6.81 0.92 2.66; B 6.27 9.90 1.16; H 6.78 9.56 2.19; B 9.14 9.15 0.15; H 8.90 9.11 1.34; B 3.06 4.46 0.18; H 3.62 4.57 1.33; B 6.34 3.40 1.39; H 6.69 3.51 2.53; B 0.23 4.14 1.19; H 0.77 4.21 2.26; B 9.39 6.48 0.08; H 8.41 6.37 0.90; B 10.09 1.09 0.07; H 9.05 1.03 0.93; B 10.98 3.90 1.57; H 10.63 3.86 2.71; B 9.73 3.79 0.15; H 8.66 3.68 0.91; B 2.46 9.32 0.41; H 1.31 9.76 0.86; B 2.72 7.56 0.36; H 1.65 6.86 0.87"}}, {"copies": 20, "per_nm²": 14.8, "each_further_copy_eV": {"rev-vdW-DF2": -1.74, "r²SCAN+rVV10": -1.83, "optB88-vdW": -1.55, "RPBE": -1.37, "range": "0.46 eV, 28% of their mean size (0.28 eV without RPBE)", "signs": "agree"}, "mean_of_all_copies_eV": {"rev-vdW-DF2": -1.93, "r²SCAN+rVV10": -2.03, "optB88-vdW": -1.74, "RPBE": -1.55}, "in_rev-vdW-DF2": {"copies_by_their_bonds": {"B to 3 Ru": 9, "B to 2 Ru": 3, "B to 4 Ru; H to 1 Ru": 2, "B to 5 Ru": 2, "B to 5 Ru; H to 1 Ru": 2, "B to 3 Ru; H to 1 Ru": 2}, "bonds_to_the_slab_Å": {"B–Ru": "2.02 to 2.54", "H–Ru": "1.74 to 1.89"}, "to_the_nearest_other_copy_Å": "1.74 to 2.71", "contacts_of_bonding_length_between_copies": {"B–B": 10, "B–H": 2}, "mean_bader_charge_e": -0.01, "work_function_eV": 5.51, "largest_move_of_a_slab_atom_Å": 0.49, "the_last_copy_is_bonded": "B to 3 Ru; H to 1 Ru", "the_last_copy's_wavenumbers_cm-1": "496 501 559 662 1266 1642", "structure_Å": "B 3.62 8.57 1.52; H 3.49 8.55 2.71; B -0.52 9.50 1.29; H 0.02 9.55 2.36; B 3.31 1.74 0.17; H 3.91 1.78 1.31; B -0.17 6.78 1.23; H 0.24 6.84 2.36; B 0.64 1.43 1.14; H 1.06 1.46 2.26; B 6.52 0.63 1.50; H 6.69 0.44 2.67; B 5.50 8.77 1.45; H 6.17 8.85 2.43; B 10.15 9.28 1.56; H 10.02 9.27 2.75; B 5.92 6.17 1.50; H 6.05 6.40 2.67; B 3.03 4.41 0.16; H 3.62 4.49 1.31; B 7.28 2.31 1.21; H 7.80 2.48 2.27; B 9.17 9.18 0.12; H 8.69 9.14 1.30; B 0.24 4.11 1.20; H 0.77 4.18 2.27; B 9.51 6.51 0.05; H 8.46 6.49 0.91; B 10.11 1.08 0.06; H 9.07 0.86 0.91; B 10.84 3.89 1.57; H 10.77 3.89 2.76; B 7.02 4.70 1.21; H 7.57 4.64 2.27; B 9.81 3.78 0.15; H 9.43 3.73 1.37; B 2.57 9.36 0.38; H 1.43 9.85 0.86; B 2.76 7.58 0.38; H 1.71 6.88 0.88"}}, {"copies": 24, "per_nm²": 17.7, "each_further_copy_eV": {"rev-vdW-DF2": -1.49, "r²SCAN+rVV10": -1.55, "optB88-vdW": -1.28, "RPBE": -1.08, "range": "0.47 eV, 35% of their mean size (0.27 eV without RPBE)", "signs": "agree"}, "mean_of_all_copies_eV": {"rev-vdW-DF2": -1.86, "r²SCAN+rVV10": -1.95, "optB88-vdW": -1.67, "RPBE": -1.47}, "in_rev-vdW-DF2": {"copies_by_their_bonds": {"B to 3 Ru": 11, "B to 2 Ru": 5, "B to 5 Ru": 4, "B to 3 Ru; H to 1 Ru": 2, "B to 4 Ru; H to 1 Ru": 2}, "bonds_to_the_slab_Å": {"B–Ru": "2.01 to 2.56", "H–Ru": "1.73 to 1.87"}, "to_the_nearest_other_copy_Å": "1.72 to 2.73", "contacts_of_bonding_length_between_copies": {"B–B": 18, "B–H": 4}, "mean_bader_charge_e": 0.0, "work_function_eV": 5.28, "largest_move_of_a_slab_atom_Å": 0.35, "the_last_copy_is_bonded": "B to 3 Ru", "the_last_copy's_wavenumbers_cm-1": "265 423 569 750 873 2579", "structure_Å": "B 9.19 9.20 0.12; H 8.79 9.21 1.35; B 10.10 1.09 0.13; H 9.72 1.05 1.37; B 7.48 2.05 1.15; H 8.11 2.20 2.16; B 3.54 8.59 1.53; H 3.36 8.58 2.71; B 6.84 7.69 1.10; H 7.50 7.73 2.11; B 11.13 1.22 1.55; H 11.08 1.21 2.75; B 9.49 6.48 0.13; H 9.12 6.41 1.37; B 6.15 3.34 1.59; H 6.10 3.34 2.79; B 5.82 6.15 1.59; H 5.80 6.17 2.79; B 2.52 9.33 0.35; H 1.37 9.85 0.84; B 9.80 3.78 0.15; H 9.45 3.72 1.39; B 3.34 1.70 0.16; H 3.92 1.72 1.32; B 7.15 4.88 1.18; H 7.76 4.94 2.22; B 10.49 6.57 1.56; H 10.42 6.57 2.76; B 2.76 7.57 0.36; H 1.77 6.81 0.83; B 10.84 3.88 1.56; H 10.81 3.88 2.76; B -0.43 9.52 1.26; H 0.07 9.56 2.35; B 0.67 1.44 1.15; H 1.13 1.48 2.26; B -0.13 6.79 1.26; H 0.38 6.85 2.35; B 3.04 4.41 0.15; H 3.64 4.51 1.31; B 0.39 4.12 1.15; H 0.84 4.18 2.26; B 10.18 9.31 1.55; H 10.10 9.30 2.75; B 6.60 0.46 1.43; H 6.79 0.42 2.61; B 5.41 8.96 1.55; H 5.80 9.04 2.67"}}, {"copies": 28, "per_nm²": 20.7, "mean_of_all_copies_eV": {"rev-vdW-DF2": -1.74, "r²SCAN+rVV10": -1.82, "optB88-vdW": -1.55, "RPBE": -1.36}, "in_rev-vdW-DF2": {"copies_by_their_bonds": {"B to 2 Ru": 8, "B to 3 Ru": 8, "B to 5 Ru": 4, "B to 4 Ru": 4, "B to 4 Ru; H to 1 Ru": 4}, "bonds_to_the_slab_Å": {"B–Ru": "2.10 to 2.60", "H–Ru": "1.74 to 1.75"}, "to_the_nearest_other_copy_Å": "1.67 to 1.89", "contacts_of_bonding_length_between_copies": {"B–B": 20, "B–H": 8}, "mean_bader_charge_e": 0.01, "work_function_eV": 5.04, "largest_move_of_a_slab_atom_Å": 1.5, "the_last_copy_is_bonded": "B to 3 Ru", "the_last_copy's_wavenumbers_cm-1": "305 526 531 816 856 2505", "structure_Å": "B 3.04 2.92 0.43; H 2.76 2.92 1.71; B 4.10 3.16 1.80; H 4.09 3.18 3.00; B 0.57 2.80 0.68; H 0.82 2.84 2.00; B 3.30 0.49 0.43; H 3.03 0.43 1.71; B 4.38 0.49 1.80; H 4.38 0.47 3.00; B 2.72 5.88 0.43; H 2.45 5.82 1.71; B 0.84 0.08 0.68; H 1.09 0.10 2.00; B 3.80 5.88 1.80; H 3.80 5.86 3.00; B 6.06 3.56 1.47; H 6.41 3.71 2.60; B 0.26 5.47 0.68; H 0.50 5.48 2.00; B 12.04 2.67 1.94; H 11.74 2.64 3.09; B 6.39 0.52 1.47; H 6.77 0.44 2.60; B 5.81 5.91 1.47; H 6.18 5.83 2.60; B 11.13 10.74 1.93; H 10.82 10.71 3.08; B 11.71 5.36 1.93; H 11.40 5.32 3.08; B 2.45 8.31 0.43; H 2.18 8.31 1.71; B 3.51 8.55 1.80; H 3.51 8.57 3.00; B 7.29 2.15 1.16; H 7.99 2.23 2.14; B -0.02 8.19 0.68; H 0.23 8.23 2.00; B 9.52 1.09 0.16; H 10.19 1.25 1.32; B 5.48 8.95 1.47; H 5.83 9.10 2.60; B 9.24 3.67 0.16; H 9.93 3.65 1.31; B 6.71 7.54 1.16; H 7.41 7.62 2.14; B 7.47 10.35 0.81; H 7.75 10.38 1.98; B 11.46 8.06 1.94; H 11.15 8.03 3.09; B 8.65 9.06 0.16; H 9.34 9.05 1.31; B 8.94 6.48 0.16; H 9.60 6.64 1.32; B 8.06 4.96 0.81; H 8.33 4.99 1.98"}}, {"copies": 29, "per_nm²": 21.4, "mean_of_all_copies_eV": {"rev-vdW-DF2": -1.7, "r²SCAN+rVV10": -1.78, "optB88-vdW": -1.51, "RPBE": -1.33}, "in_rev-vdW-DF2": {"copies_by_their_bonds": {"B to 2 Ru": 8, "B to 3 Ru": 8, "B to 5 Ru": 4, "B to 4 Ru; H to 1 Ru": 4, "B to 4 Ru": 4, "B to 1 Ru": 1}, "bonds_to_the_slab_Å": {"B–Ru": "2.08 to 2.57", "H–Ru": "1.74 to 1.75"}, "to_the_nearest_other_copy_Å": "1.67 to 1.88", "contacts_of_bonding_length_between_copies": {"B–B": 20, "B–H": 10}, "mean_bader_charge_e": 0.01, "work_function_eV": 4.83, "largest_move_of_a_slab_atom_Å": 1.51, "the_last_copy_is_bonded": "B to 1 Ru", "the_last_copy's_wavenumbers_cm-1": "538 620 663 832 938 2616", "structure_Å": "B 11.41 8.05 1.93; H 11.09 8.01 3.08; B 11.16 10.76 1.94; H 10.87 10.73 3.09; B 12.00 2.66 1.93; H 11.70 2.63 3.08; B 11.74 5.36 1.93; H 11.43 5.33 3.08; B 3.28 0.29 0.40; H 3.01 0.30 1.68; B 2.97 3.11 0.40; H 2.70 3.04 1.68; B 2.62 5.55 0.44; H 2.31 5.39 1.72; B 2.29 8.61 0.44; H 1.95 8.70 1.72; B 8.97 6.34 0.14; H 9.64 6.32 1.31; B 8.66 9.20 0.15; H 9.31 9.37 1.31; B 9.53 0.96 0.15; H 10.21 0.95 1.31; B 9.22 3.80 0.16; H 9.88 3.96 1.31; B 3.25 8.73 1.87; H 3.25 8.80 3.06; B 4.34 0.49 1.79; H 4.33 0.55 2.99; B 4.05 3.14 1.79; H 4.05 3.08 2.99; B 3.59 5.65 1.86; H 3.60 5.57 3.06; B 8.37 2.27 0.79; H 8.63 2.30 1.97; B 6.97 4.83 1.16; H 7.66 4.93 2.15; B 7.84 7.67 0.71; H 8.09 7.69 1.89; B 6.38 10.26 1.16; H 7.08 10.30 2.15; B 0.27 5.49 0.67; H 0.51 5.53 2.00; B -0.04 8.16 0.68; H 0.19 8.17 2.01; B 0.86 0.11 0.67; H 1.11 0.15 1.99; B 0.54 2.77 0.67; H 0.79 2.80 1.99; B 5.61 8.68 1.30; H 6.08 8.47 2.52; B 6.34 0.87 1.47; H 6.68 1.02 2.61; B 6.09 3.20 1.46; H 6.45 3.13 2.60; B 5.87 6.19 1.30; H 6.29 6.50 2.52; B 5.31 7.39 2.48; H 4.91 7.35 3.60"}}, {"copies": 32, "per_nm²": 23.6, "mean_of_all_copies_eV": {"rev-vdW-DF2": -1.54, "r²SCAN+rVV10": -1.62, "optB88-vdW": -1.35, "RPBE": -1.17}, "in_rev-vdW-DF2": {"copies_by_their_bonds": {"B to 2 Ru": 12, "B to 3 Ru": 8, "B to 4 Ru; H to 1 Ru": 8, "B to 4 Ru": 4}, "bonds_to_the_slab_Å": {"B–Ru": "1.99 to 2.29", "H–Ru": "1.69 to 1.74"}, "to_the_nearest_other_copy_Å": "1.67 to 2.52", "contacts_of_bonding_length_between_copies": {"B–B": 30, "B–H": 4}, "mean_bader_charge_e": 0.0, "work_function_eV": 4.87, "largest_move_of_a_slab_atom_Å": 1.52, "the_last_copy_is_bonded": "B to 4 Ru; H to 1 Ru", "the_last_copy's_wavenumbers_cm-1": "426 485 664 710 1247 1706", "structure_Å": "B 11.43 8.04 1.90; H 11.21 8.02 3.07; B 11.15 10.76 1.90; H 10.95 10.74 3.07; B 12.01 2.65 1.90; H 11.80 2.63 3.07; B 11.74 5.37 1.90; H 11.54 5.35 3.07; B 3.97 0.43 1.06; H 3.12 0.34 1.92; B 3.75 3.13 1.62; H 3.08 3.05 2.62; B 3.38 5.82 1.06; H 2.54 5.73 1.92; B 3.16 8.52 1.62; H 2.49 8.45 2.62; B 8.90 6.42 0.10; H 9.56 6.48 1.29; B 8.68 9.12 0.09; H 9.26 9.19 1.31; B 9.49 1.03 0.10; H 10.15 1.09 1.29; B 9.27 3.73 0.09; H 9.84 3.80 1.31; B 4.56 8.67 2.63; H 4.59 8.68 3.82; B 5.08 0.55 2.52; H 4.67 0.51 3.64; B 5.15 3.28 2.63; H 5.18 3.28 3.82; B 4.50 5.94 2.52; H 4.08 5.90 3.64; B 7.75 2.00 1.12; H 8.60 2.09 1.98; B 7.41 5.10 1.12; H 8.25 5.19 1.98; B 7.16 7.39 1.12; H 8.01 7.48 1.98; B 6.83 10.49 1.12; H 7.67 10.58 1.98; B 0.18 5.48 0.57; H 0.54 5.54 1.85; B -0.13 8.15 0.58; H 0.23 8.18 1.87; B 0.77 0.09 0.57; H 1.13 0.15 1.85; B 0.45 2.76 0.58; H 0.82 2.79 1.87; B 6.25 8.86 1.82; H 6.74 8.91 2.92; B 6.86 0.74 2.19; H 7.12 0.77 3.36; B 6.84 3.47 1.82; H 7.33 3.52 2.92; B 6.27 6.13 2.19; H 6.53 6.16 3.36; B 3.18 4.08 0.23; H 1.91 4.12 0.75; B 2.82 7.47 0.23; H 1.58 7.16 0.74; B 2.60 9.47 0.23; H 1.32 9.51 0.75; B 3.40 2.08 0.23; H 2.17 1.77 0.74"}}], "denser_layers": "The search stopped at our limit of 24 copies a nm². The last rows may lie past any real saturation.", "unevenness": "In rev-vdW-DF2 these counts lie above patches of a thinner and a denser layer: 12 (0.34 eV a cell). Either the copies gather into islands, or the denser layer rebuilds the face, or the cell or the search missed a lower arrangement.", "whether_the_methods_agree_on_further_copies": {"margin_eV": 0.05, "on_each_member's_sign": {"agree": 7, "disagree": 0}, "on_each_pair's_order": {"agree": 19, "disagree": 0, "too_close_to_tell": 2}}, "doubts": ["Some of these results are doubtful; see the notes after them."], "notes_on_the_results": {"doubts": ["With 28, 29, 32 in the cell, atoms of the slab move by up to 1.5 Å, which the listed structures don't show. So those energies include a lifting of atoms or a rebuilding of the face, which wasn't searched for itself. They can lie several eV a cell above the lowest, so no further copy's energy is listed between such a row and the next."]}, "run_times": ["a search for a fragment's layers with the learned potential PET-MAD (144 atoms): 5,329 s on 16 vCPUs (AMD EPYC).", "anneals by molecular dynamics, and relaxations with a learned potential, and not DFT, 10 runs (82 to 144 atoms): 30 to 130 s each on one shared H100.", "relaxations with a learned potential, and not DFT, 10 runs (82 to 144 atoms): 1 to 2 s each on one shared H100.", "rev-vdW-DF2 relaxation of a slab in our DFT code, 40 runs (80 to 144 atoms): 45 to 428 s each on 16 vCPUs (AMD EPYC).", "rev-vdW-DF2 single point on a slab in our DFT code, with a search for lower electronic states, 12 runs (80 to 144 atoms): 31 to 1,005 s each on 16 vCPUs (AMD EPYC).", "r²SCAN+rVV10 single point on a slab in our DFT code, with a search for lower electronic states, 11 runs (80 to 144 atoms): 170 to 433 s each on 16 vCPUs (AMD EPYC).", "optB88-vdW single point on a slab in our DFT code, with a search for lower electronic states, 11 runs (80 to 144 atoms): 45 to 143 s each on 16 vCPUs (AMD EPYC).", "RPBE single point on a slab in our DFT code, with a search for lower electronic states, 11 runs (80 to 144 atoms): 39 to 125 s each on 16 vCPUs (AMD EPYC, Intel Xeon).", "rev-vdW-DF2 force constants of an adsorbate by finite differences in our DFT code, 10 runs (82 to 144 atoms): 224 to 517 s each on 16 vCPUs (AMD EPYC)."]}